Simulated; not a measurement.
{"formula": "Y5Co2Sn", "space_group": "I4/mcm", "property": "orbital make-up of the electronic states", "method": {"name": "r²SCAN, with Löwdin's projections of the states", "program": "our DFT code", "known_error": "In our tests on 61 crystals, our DFT code and VASP agreed within 0.05 eV on a centre and 1 point on a share nine times in ten, but another choice of orbitals often changes a share by 10 to 60% of itself, and typically moves a centre by 0.1 eV, or by 0.3 for an early metal's d and 0.7 for a metal's p."}, "notes": ["Our DFT code projects the states on free atoms' orbitals, made orthogonal by Löwdin's method, and our own script averages over energy, so counts and shares are approximate.", "A shell's centre is the mean energy of the middle 80% of its filled states, over all its element's atoms, and its marks are the means around their 10% and 90% points. Its count includes its share of the bonds, so a formally empty shell has one too.", "Energies are from the Fermi level, and states are counted down to −12 eV, or −17 for Y 4d, Sn 5s and Sn 5p. A shell may have gaps between its marks, so its centre is a mean and needn't be a level. Weight in a distant band can pull a mark far out, and the centre too.", "Densities of states are of both spins, and are converged to about 5%, except beside narrow peaks and in dips. Those at the Fermi level are averaged over about 0.1 eV, so beside a steep edge they take in its tail.", "The rest of the states lies in shells that aren't named, such as most elements' outer s, or in no orbital, as between the atoms. Most metals' empty p shells aren't projected on, so their neighbours' counts and shares take in part of that weight.", "The d shell of Y is wide enough to take in part of the neighbours' states, so its weight in the filled states and at the Fermi level can be too high.", "These states are calculated without spin–orbit coupling, which would split Sn 5p.", "The remaining notes are on the crystal's structure and ground state.", "r²SCAN puts the magnetic metals Cr, Fe and Co too low in energy beside many of their compounds, so one that has been made can seem unstable, most of all where that element is among its competing phases.", "r²SCAN can give a metal moments that are too large, or that the real one lacks, and can choose the wrong order."], "caution": "The crystal's structure or ground state is in some doubt; see the notes after the results.", "structure": {"cell": {"a": 7.588, "c": 14.067}, "sites": [["Y", "4c", 0, 0, 0], ["Y", "16l", 0.1676, 0.6676, 0.1355], ["Co", "8h", 0.3944, 0.8944, 0], ["Sn", "4a", 0, 0, 0.25]], "relaxed_in": "r²SCAN", "starting_structure": "a calculated one from the Alexandria database"}, "values": {"filled_shells": {"Y 4d": {"electrons_per_atom": 2.1, "centre_eV": -1.58, "lower_mark_eV": -3.6, "upper_mark_eV": -0.3}, "Co 3d": {"electrons_per_atom": 7.8, "centre_eV": -1.98, "lower_mark_eV": -3.2, "upper_mark_eV": -0.8}, "Sn 5s": {"electrons_per_atom": 1.4, "centre_eV": -7.61, "lower_mark_eV": -7.9, "upper_mark_eV": -5.6}, "Sn 5p": {"electrons_per_atom": 3.3, "centre_eV": -2.17, "lower_mark_eV": -3.4, "upper_mark_eV": -0.7}}, "states_at_the_fermi_level_per_eV_per_atom": 0.46, "mean_states_per_eV_per_atom_in_ranges_from_the_fermi_level": {"−1.5 to 0 eV": 0.99, "−0.3 to 0 eV": 0.8, "0 to 0.3 eV": 0.48, "0 to 1.5 eV": 1.14}, "shares_at_the_fermi_level_percent": {"Y 4d": 66, "Co 3d": 11, "Sn 5p": 6, "the rest": 17}, "states_at_the_fermi_level_per_eV_per_atom_of_its_element": {"Y 4d": 0.49, "Co 3d": 0.2, "Sn 5s": 0.009, "Sn 5p": 0.23}}, "ground_state": {"method": "r²SCAN", "program": "our DFT code", "energy_above_hull_meV_per_atom": 41, "magnetic_order": "antiferromagnetic"}, "notes_on_the_results": {"notes": ["Within 1.5 eV of the Fermi level the density of states, per eV and atom and averaged over about 0.1 eV, is highest (1.48) at +0.85 eV. Within 1.5 eV of the Fermi level it is lowest (0.39) at +0.10 eV.", "The remaining notes are on the crystal's structure and ground state.", "In its magnetic order, a distortion strains the crystal by up to 0.5%, which is averaged out in the structure that is given."]}, "run_times": {"this_property": ["Our DFT code, r²SCAN single point with density of states (32 atoms, 4×4×4 k-mesh, 384-point k-mesh for the density of states, spin-polarised): 14 min on 16 vCPUs (Intel Xeon)."]}}